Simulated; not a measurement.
{"formula": "Ir5PdAl6", "space_group": "Cmmm", "property": "Mössbauer parameters", "of": {"nucleus": "193Ir"}, "method": {"name": "r²SCAN", "program": "dft", "known_error": "These runs use's own PAW data, which differ from the ground state's."}, "notes": ["Spin–orbit coupling is left out, which can move the gradients at and beside Ir. In our tests it moved some heavy elements' by next to nothing, and Bi's in Bi₂Se₃ by over half."], "caution": "Some of these results are doubtful; see the notes after them.", "structure": {"cell": {"a": 4.272, "b": 12.819, "c": 5.94}, "sites": [["Ir", "2a", 0, 0, 0], ["Ir", "4i", 0, 0.3338, 0], ["Ir", "4j", 0, 0.3335, 0.5], ["Pd", "2d", 0, 0, 0.5], ["Al", "4l", 0, 0.5, 0.2512], ["Al", "8n", 0, 0.1675, 0.2513]], "relaxed_in": "r²SCAN", "starting_structure": "a calculated one from the Alexandria database"}, "values": {"sites": {"Ir1": {"isomer_shift_mm_per_s": -0.45, "quadrupole_splitting_mm_per_s": -0.15, "Vzz_1e21_V_per_m2": -0.95, "asymmetry": 0.02, "Vzz_axis": "along c"}, "Ir2": {"isomer_shift_mm_per_s": -0.56, "quadrupole_splitting_mm_per_s": -0.6, "Vzz_1e21_V_per_m2": -3.89, "asymmetry": 0.02, "Vzz_axis": "along c"}, "Ir3": {"isomer_shift_mm_per_s": -0.25, "quadrupole_splitting_mm_per_s": -0.3, "Vzz_1e21_V_per_m2": -1.88, "asymmetry": 0.51, "Vzz_axis": "along c"}}, "mean_isomer_shift_mm_per_s": -0.42}, "ground_state": {"method": "r²SCAN", "program": "dft", "energy_above_hull_meV_per_atom": 32, "magnetic_order": "none"}, "notes_on_the_results": {"notes": ["The parameters are for atoms at rest. Velocities are for the γ ray of 73 keV. The splitting has the sign of eQVzz, for the ground level's tabulated quadrupole moment Q of +751 mb (Stone, IAEA, INDC(NDS)-0833, 2021). A site's number counts its element's sites in the structure's order.", "At Ir1, a coarser mesh of k-points changes the quadrupole splitting by 0.01 mm/s.", "By Löwdin's projections in the DFT code, Ir1's d orbitals hold 8.24 electrons, and dxy + dx²−y² − (dxz + dyz)/2 − dz² is −0.09, with z along the axis of Vzz; Ir2's d orbitals hold 8.18 electrons, and dxy + dx²−y² − (dxz + dyz)/2 − dz² is +0.03, with z along the axis of Vzz; Ir3's d orbitals hold 8.24 electrons, and dxy + dx²−y² − (dxz + dyz)/2 − dz² is +0.06, with z along the axis of Vzz. These counts move charge from anions to cations, so they compare only between sites with like neighbours, and to about 0.03 electron. A positive imbalance makes Vzz more positive, but uneven p orbitals, which aren't counted, often outweigh it.", "The isomer shift is against Ir metal, from the density at the nucleus by a straight line that is fitted to the measured shifts of 7 sites. So few sites make the known error itself unsure, and five of them are complex ions, which we calculated in salts of our own choice."]}, "run_times": {"this_property": ["r²SCAN single point with electric field gradients (12 atoms, 1,152 k-points): 34 s on 4 vCPUs (Intel Xeon).", "r²SCAN single point with electric field gradients on a coarser k-mesh as a check (12 atoms, 540 k-points): 54 s on 4 vCPUs (Intel Xeon).", "r²SCAN single point (12 atoms, 540 k-points): 31 s on 4 vCPUs (AMD EPYC).", "Together these used 7.9 vCPU-minutes."]}}